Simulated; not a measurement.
{"formula": "Tl2CeP2S7", "space_group": "P2_1/c", "property": "the band gap in the modified Becke–Johnson potential, a semilocal stand-in for a hybrid", "method": {"name": "the mBJ potential, starting from the crystal as relaxed in r²SCAN+rVV10", "program": "VASP 6.6.1", "run_in": "mBJ", "in_general": "Tran and Blaha's potential (2009) is made for gaps. It is self-consistent on the ground state's structure and magnetic order, without spin–orbit coupling. In our tests against measured gaps, it erred by 0.2 eV without bias for 29 common s–p semiconductors, where r²SCAN was 0.55 too low. mBJ averaged 0.7 too low for wide-gap insulators, 0.4 for empty d shells and 1.3 for copper(I). Open d shells can be far off. VASP gives the potential and its levels, and our own scripts find the band edges.", "caveats": ["In an insulator, potentials of this kind put the f levels of Ce too near the Fermi level. So a real gap that involves them usually comes out too small, and is often missing where the shell holds electrons. With a partly filled shell mBJ's gap can also depend on the program. In our four tests, VASP and an all-electron code differed by 0.2 eV with Gd, and by 0.6 to 1.2 with Eu or Np, in both directions.", "The authors of mBJ fitted its two parameters to the measured band gaps of 23 solids, and this crystal may have been among them."]}, "notes": ["In an insulator, potentials of this kind put the f levels of Ce too near the Fermi level. So a real gap that involves them usually comes out too small, and is often missing where the shell holds electrons. With a partly filled shell mBJ's gap can also depend on the program. In our four tests, VASP and an all-electron code differed by 0.2 eV with Gd, and by 0.6 to 1.2 with Eu or Np, in both directions."], "values": {"band_gap_in_mBJ_in_eV": 1.2, "excess_of_the_least_direct_gap_over_the_band_gap_in_mBJ_in_eV": 0}, "structure": {"cell": {"a": 9.219, "b": 6.714, "c": 20.46, "beta": 107.95}, "sites": [["Tl", "4e", 0.1782, 0.0152, 0.3145], ["Tl", "4e", 0.2465, 0.5153, 0.4907], ["Ce", "4e", 0.3373, 0.0277, 0.6514], ["P", "4e", 0.034, 0.0074, 0.453], ["P", "4e", 0.4312, 0.5121, 0.334], ["S", "4e", 0.0494, 0.2445, 0.6005], ["S", "4e", 0.0734, 0.7484, 0.0997], ["S", "4e", 0.2178, 0.0003, 0.7661], ["S", "4e", 0.2622, 0.0229, 0.4885], ["S", "4e", 0.4111, 0.0577, 0.2175], ["S", "4e", 0.4486, 0.7458, 0.3994], ["S", "4e", 0.4758, 0.2376, 0.8935]], "relaxed_in": "r²SCAN+rVV10", "starting_structure": "a measured one from the Crystallography Open Database"}, "notes_on_the_results": {"notes": ["Band gap in mBJ, by VASP, on the structure and in the magnetic order that r²SCAN+rVV10 gave: 1.20 eV, direct, at the zone-boundary point k = (0.5, 0, 0). Both edges belong to the majority spin. Here k is in the reciprocal axes of the conventional cell.", "The potential's strength c, which follows from the cell's mean of |∇ρ|/ρ, is 1.26. Becke and Johnson's own potential has c = 1.", "Band gap in r²SCAN+rVV10 itself, by our DFT code in the ground state: 0.92 eV, indirect, from a point near k = (0.17, 0.33, 0) to the zone-boundary point k = (0.5, 0, 0).", "Moments within atomic spheres in mBJ: Ce 0.95 μB (r²SCAN+rVV10 has 0.99)."]}, "run_times": {"this_calculation": ["VASP, mBJ ground state and band-edge search, including its r²SCAN start (48 atoms, 18 k-points, spin-polarised): 2.6 h on 60 vCPUs (Intel Xeon)."]}}